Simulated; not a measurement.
{"material": "perovskite SrTiO₃ with 1 Hf for Ti in 4 formula units, as a (110) film clamped to the lattice of SrRuO₃", "wanted": "its permittivity, soft modes and gap, as a capacitor's dielectric", "series": ["perovskite SrTiO₃ with 1 Hf for Ti in 4 formula units, as a (hkl) film clamped to the lattice of SrRuO₃: the film's plane changes", "perovskite SrTiO₃ with 1 M for Ti in 4 formula units, as a (110) film clamped to the lattice of SrRuO₃: M changes"], "method": "Plane-wave PAW DFT in VASP 6.6.1 (a patched build, r10), at 0 K and without spin, in a neutral periodic cell, Sr₄Ti₃HfO₁₂. It has a cutoff of 600 eV, mostly the GW potentials, a correction for Pulay stress, and 16 k-points, moved a quarter of a step off Γ. The learned potential PET-MAD searched for distortions from 33 shaken starts, and PBEsol relaxed its lowest 3 minima and went on from the lowest. Each functional relaxed the atoms and the lattice itself, and went on downhill wherever a vibration at Γ was unstable, alone or with a strain, whose stiffness was taken from the learned potential. So only distortions with this cell's period were tried. The film is a bulk cell with no surfaces, which can stretch and shear out of its plane. Its strain is counted from the stress-free cell's lattice in the same functional, made cubic at its own volume, and is positive in tension. The electrode gives only its lattice, which is relaxed in that functional without spin. The misfit is between the two crystals' lattices, each averaged to its ideal phase's symmetry. Force constants are by central differences: along all 57 directions in PBEsol, and along the soft and polar ones (16 in r²SCAN+rVV10 and 19 in the LDA) in the others, with PBEsol's between the rest. Optical permittivities and Born charges are by perturbation theory, which VASP doesn't have for meta-GGAs. So each permittivity that is labelled r²SCAN+rVV10 has that functional's structure and forces, but PBEsol's optical part and Born charges on that structure. For fields of 1 MV/cm, the atoms are relaxed at fixed strain under the field's forces on their zero-field Born charges, with the symmetry that the field leaves. Gaps are on a finer mesh through Γ. A hybrid's is for the r²SCAN+rVV10 structure, as PBEsol's gap there plus the hybrid's change from it on a coarse mesh. The dielectric-dependent hybrid is PBE0 with its share of exact exchange set to 1 over PBEsol's mean optical permittivity there.", "definitions": "Permittivities are relative and at fixed strain, for one domain with classical ions at 0 K, and have no part from moving walls, hopping defects or carriers. a, b and c are the conventional axes of the ideal perovskite structure, as this cell deforms them. Where it shears them, values along a, b and c are along the three perpendicular directions that lie nearest to them. A mean is a third of the trace. A numerical range is for every force constant being 0.1 eV/Å² stiffer or softer, and a permittivity is given as over a value where a direction that carries a dipole is too flat to resolve. The permittivity between two fields is the change in electric displacement over the change in field, each applied to the relaxed cell. An axis's soft mode is the lowest transverse vibration that gives at least a tenth of the ions' permittivity along it, or else the one that gives most. Where several give about a tenth, a slight change in the forces can change which that is. Even with no strain, a film's plane can split equal vibrations, and so their share. A negative frequency is an imaginary one. A polar distortion is one that allows a polarisation which the ions on their ideal sites wouldn't, and may be only a dopant's off-centring. Shifts are from the nearest ideal sites, less the anions' mean shift. Their polarisation has no part from the electrons, and includes that of the atoms that move around a dopant or vacancy, which isn't ferroelectricity. Space groups hold within 0.012 Å, and coordinations are Hoppe's effective ones. A cell's framework is the bonds of the cations on Ti's sites, up to 1.3 times each one's mean length. The cell counts as its phase while it keeps most of the ideal framework's bonds, gains few others, and keeps roughly its shape, so it may be tilted, distorted, or rebuilt around a dopant.", "known_errors": ["Against measurements, where the first method is judged by marks that were set beforehand. In these checks alone, a cell with any polar distortion counts as having a 1/ε of 0, since none of the measured crystals is ferroelectric.", "1/ε of titanates and KTaO₃ at room temperature, in r²SCAN+rVV10, PBEsol and the LDA: 5 values are off by a mean 46%, 61% and 32%, or with signs −43%, −61% and −12% (mark 20%). That misses. Scored again afterwards, with each polar cell's own permittivity: 5 values are off by a mean 36%, 42% and 32%, or with signs −33%, −41% and −12%.", "1/ε of rutile, titanates and BaZrO₃ under 50 K, in r²SCAN+rVV10, PBEsol and the LDA: 6 values are off by a mean 32%, 49% and 31%, or with signs −27%, −49% and −2.7% (mark 20%). That misses.", "1/ε between undoped oxides or their axes, in r²SCAN+rVV10, PBEsol and the LDA: 20 changes are off by 23%, 24% and 26% of their mean size (mark 50%); the sign is right in 20, 20 and 20 of 20 (mark 80%). That passes. Scored again afterwards, with each polar cell's own permittivity: 20 changes are off by 24%, 26% and 26% of their mean size; the sign is right in 20, 19 and 20 of 20.", "1/ε with doping or alloying, in rutile, perovskites and MgO, where Al in rutile has only a sign, in r²SCAN+rVV10, PBEsol and the LDA: 7 changes are off by 132%, 122% and 136% of their mean size (mark 50%); the sign is right in 8, 5 and 7 of 10 (mark 80%). That misses. Scored again afterwards, with each polar cell's own permittivity: 7 changes are off by 62%, 72% and 63% of their mean size; the sign is right in 8, 6 and 7 of 10.", "Whether a crystal, alloy or strained film is ferroelectric when cold, in r²SCAN+rVV10, PBEsol and the LDA: it's right in 17, 15 and 17 of 19 (mark 80%). That passes.", "Anatase's soft mode under strain, with no measurement on strained rutile, in r²SCAN+rVV10, PBEsol and the LDA: 3 changes are off by 113%, 121% and 62% of their mean size (mark 50%); the sign is right in 3, 3 and 3 of 3 (mark 100%). That misses.", "SrTiO₃'s permittivity between ±1 MV/cm at room temperature, from a fit that is probably extrapolated, and which of two directions in rutile a field lowers more, in r²SCAN+rVV10, PBEsol and the LDA: 1 value is off by 39%, 54% and 17%, or with signs 39%, 54% and 17% (mark 30%); the sign is right in 1, 1 and 1 of 1 (mark 100%). That misses.", "Undoped oxides' soft modes at room temperature, in r²SCAN+rVV10, PBEsol and the LDA: 11 values are off by a mean 17%, 27% and 15%, or with signs −14%, −27% and −9% (mark 15%). That misses.", "Lattice constants from rutile to RuO₂, IrO₂ and SnO₂, in r²SCAN+rVV10, PBEsol and the LDA: 6 changes are off by 10%, 17% and 16% of their mean size (mark 20%); the sign is right in 6, 6 and 6 of 6 (mark 100%). That passes.", "Undoped oxides' lattice constants at room temperature, in r²SCAN+rVV10, PBEsol and the LDA: 12 values are off by a mean 0.2%, 0.3% and 1.2%, or with signs −0.2%, −0.3% and −1.2% (mark 0.5%). That passes.", "Undoped oxides' optical permittivity, which for the first method is PBEsol's on its structure, in r²SCAN+rVV10, PBEsol and the LDA: 7 values are off by a mean 15%, 16% and 15%, or with signs 15%, 16% and 15% (mark 10%). That misses.", "Undoped oxides' gaps, mostly optical ones, in HSE06, the dielectric-dependent hybrid, r²SCAN+rVV10, PBEsol and the LDA: 18 values are off by a mean 8%, 6%, 29%, 42% and 40%, or with signs −2.6%, 3.0%, −29%, −42% and −40% (mark 10%); 11 changes are off by 38%, 20%, 38%, 48% and 43% of their mean size (mark 50%); the sign is right in 10, 11, 10, 9 and 10 of 11 (mark 80%). That passes.", "Undoped SrTiO₃ is slightly ferroelectric here in r²SCAN+rVV10 and PBEsol, but not in the LDA, so a change that undoes this can raise its permittivity. The real crystal isn't polar even when cold, because of its ions' quantum motion, which is left out here.", "A ferroelectric cell's permittivity is that of one frozen domain. So a dopant or strain that makes it more polar can lower it here, and yet raise it at room temperature, by bringing the Curie point nearer. No such permittivity has a check against measurements.", "A finer k-mesh moved a soft mode's force constant by up to 0.1 eV/Å² in rutile, anatase and SrTiO₃, which is about 3% of a permittivity of 100, and 30% of one of 1,000. Equivalent axes can differ by as much. Four cases were repeated whole on finer meshes, which moved their gaps by under 1%.", "In the first 63 repeats in Quantum ESPRESSO, with other potentials, PBEsol's 1/ε differed by a median 3%. Soft crystals differed more: KTaO₃'s permittivity was about 330 here and 2,500 there, and BaO's 109 and 75.", "A doped cell is one arrangement, and not an average over them. So the arrangement, and the cell's shape, can decide the sign of a change, and of a trend with the share.", "The learned potential slightly favours polar forms. Of the first 135 cells that were searched again from another seed, two ended lower, by 1 and 4 meV per formula unit. "], "doubts": ["Some of these results are doubtful; see the notes after them."], "static_permittivity_normal_to_the_film": {"r²SCAN+rVV10": 166, "PBEsol": 123, "LDA": 261}, "static_permittivity_along_a_b_c": {"r²SCAN+rVV10": [143, 121, 85.7], "PBEsol": [113, 93.4, 71.7], "LDA": [269, 189, 147]}, "mean_static_permittivity": {"r²SCAN+rVV10": 117, "PBEsol": 92.8, "LDA": 202}, "principal_static_permittivities": {"r²SCAN+rVV10": [85.6, 96.3, 168], "PBEsol": [71.2, 81.8, 125], "LDA": [134, 183, 288]}, "optical_permittivity_along_a_b_c": {"PBEsol on the r²SCAN+rVV10 structure": [5.64, 5.61, 5.64], "PBEsol": [5.6, 5.57, 5.59], "LDA": [5.74, 5.69, 5.73]}, "normal to the film": {"static_permittivity's_numerical_range": {"r²SCAN+rVV10": [142, "no upper bound"], "PBEsol": [107, "no upper bound"], "LDA": [221, 439]}, "permittivity_between_fields_of_±1_MV_per_cm": {"r²SCAN+rVV10": 207, "PBEsol": 224, "LDA": 191}, "polarisation_gained_in_each_field_uC_per_cm2": {"r²SCAN+rVV10": [17.57, 18.96], "PBEsol": [18.41, 21.07], "LDA": [16.14, 17.48]}, "energy_stored_in_each_field_J_per_cm3": {"r²SCAN+rVV10": [3.63, 3.47], "PBEsol": [4.65, 4.79], "LDA": [3.96, 3.96]}}, "soft_mode_along_a_b_c_per_cm": {"r²SCAN+rVV10": [40, 93, 125], "PBEsol": [42, 144, 92], "LDA": [42, 70, 79]}, "its_share_of_the_ions'_permittivity": {"r²SCAN+rVV10": [0.2, 0.25, 0.35], "PBEsol": [0.21, 0.19, 0.12], "LDA": [0.3, 0.22, 0.35]}, "the_cell's_lowest_and_highest_optical_vibration_per_cm": {"PBEsol": [42, 849]}, "gap_eV": {"r²SCAN+rVV10": 2.65, "PBEsol": 2.34, "LDA": 2.17, "HSE06": 3.79, "dielectric-dependent hybrid": 3.88}, "dielectric-dependent_hybrid's_share_of_exact_exchange": 0.178, "space_group": {"r²SCAN+rVV10": "P1, with a polar distortion", "PBEsol": "P1, with a polar distortion", "LDA": "P1, with a polar distortion"}, "a_b_c_A": {"r²SCAN+rVV10": [3.941, 3.938, 3.91], "PBEsol": [3.937, 3.933, 3.9], "LDA": [3.908, 3.888, 3.864]}, "angles_deg": {"r²SCAN+rVV10": [90.0, 90.0, 89.1], "PBEsol": [90.0, 90.0, 89.0], "LDA": [90.1, 90.1, 89.0]}, "volume_per_formula_unit_A3": {"r²SCAN+rVV10": 60.66, "PBEsol": 60.39, "LDA": 58.7}, "mean_polar_shift_of_Ti_along_a_b_c_A": {"r²SCAN+rVV10": [-0.043, 0.046, -0.046], "PBEsol": [-0.053, 0.057, -0.056], "LDA": [-0.029, 0.034, -0.033]}, "polarisation_of_the_ions'_shifts_by_formal_charges_uC_per_cm2": {"r²SCAN+rVV10": 9.6, "PBEsol": 12.2, "LDA": 7.0}, "mean_angle_at_the_anions_that_join_octahedra_deg": {"r²SCAN+rVV10": 166.7, "PBEsol": 165.0, "LDA": 164.9}, "as_a_film": {"normal_along_a_b_c": [0.71, 0.71, 0.0], "electrode's_a_A": {"r²SCAN+rVV10": [3.91], "PBEsol": [3.9], "LDA": [3.864]}, "strain_of_a_that_sets_the_plane_percent": {"r²SCAN+rVV10": [-0.91], "PBEsol": [-1.06], "LDA": [-0.99]}, "mean_stress_in_the_plane_GPa": {"r²SCAN+rVV10": -3.6, "PBEsol": -3.7, "LDA": -3.9}, "energy_over_the_stress-free_cell_meV_per_formula_unit": {"r²SCAN+rVV10": 19.3, "PBEsol": 20.0, "LDA": 20.9}}, "what_explains_them_in_r²SCAN+rVV10": {"by_element": {"Sr": {"mean_bond_A": 2.717, "shortest_bond_A": 2.527, "coordination": 10.6, "largest_shift_A": 0.1, "mean_PBEsol_born_charge_along_a_b_c_e": [2.54, 2.52, 2.55]}, "Hf": {"mean_bond_A": 2.045, "shortest_bond_A": 2.027, "coordination": 6.0, "largest_shift_A": 0.03, "mean_PBEsol_born_charge_along_a_b_c_e": [6.4, 6.42, 6.56]}, "Ti": {"mean_bond_A": 1.947, "shortest_bond_A": 1.885, "coordination": 5.8, "largest_shift_A": 0.1, "mean_PBEsol_born_charge_along_a_b_c_e": [6.64, 6.6, 6.71]}, "O": {"largest_shift_A": 0.34, "mean_PBEsol_born_charge_along_a_b_c_e": [-3.04, -3.03, -3.08]}}, "framework's_bonds": {"ideal": 24, "lost": 0, "new": 0}, "valence_edge": {"over_the_mean_potential_at_the_oxygen_cores_eV": 121.98, "elements'_shares": {"O": 0.97}}, "conduction_edge": {"over_the_mean_potential_at_the_oxygen_cores_eV": 124.63, "elements'_shares": {"Ti": 0.92, "O": 0.06}}}, "changes": {"from": "perovskite SrTiO₃ with 1 Hf for Ti in 4 formula units, as a (110) film at 0% biaxial strain", "1000 over the static permittivity normal to the film": {"r²SCAN+rVV10": -4.7, "PBEsol": -4.0, "LDA": -2.4, "methods_agree_on_the_sign": "yes"}, "1000 over the mean static permittivity": {"r²SCAN+rVV10": -2.4, "PBEsol": -1.9, "LDA": -2.7, "methods_agree_on_the_sign": "yes"}, "the permittivity between fields of ±1 MV/cm normal to the film": {"r²SCAN+rVV10": 0.0, "PBEsol": -8.0, "LDA": -17.0, "methods_agree_on_the_sign": "too close to tell"}, "the gap, in eV": {"r²SCAN+rVV10": 0.0, "PBEsol": 0.0, "LDA": 0.0, "HSE06": 0.01, "dielectric-dependent hybrid": -0.01, "methods_agree_on_the_sign": "too close to tell"}}, "r²SCAN+rVV10_structure": {"cell_A": [[3.972, 3.966, -0.005], [3.91, -3.91, 0.0], [0.0, 0.0, -7.819]], "fractional_positions": {"Sr": "0.9980 0.9913 0.4932; 0.0035 0.9999 0.0101; 0.5008 0.4899 0.4947; 0.4982 0.5006 0.0091", "Hf": "0.9998 0.4995 0.7498", "Ti": "0.0002 0.4885 0.2501; 0.4995 0.9991 0.7568; 0.5011 0.9886 0.2558", "O": "0.9623 0.5122 0.4907; 0.0370 0.5006 0.0076; 0.2212 0.2078 0.7282; 0.5349 0.0015 0.4955; 0.2520 0.2567 0.2675; 0.4652 0.0054 0.9995; 0.2940 0.7213 0.7328; 0.2480 0.7576 0.2640; 0.7053 0.2826 0.7634; 0.7793 0.7963 0.7681; 0.7549 0.2498 0.2335; 0.7448 0.7508 0.2295"}}, "notes_on_the_results": {"doubts": ["In r²SCAN+rVV10, PBEsol and the LDA a vibration that carries a dipole is so soft that the static permittivity normal to the film is uncertain by more than 20%.", "The dopants have one of several orientations to the film, the same at every strain. In the stress-free cell, PBEsol's permittivity is 112 normal to this plane, and 83.7 to 128 over the planes that are equivalent without dopants or distortions.", "In r²SCAN+rVV10, PBEsol and the LDA a field of 1 MV/cm seems to switch the cell to another polarisation or form, which may even lie slightly lower, so the permittivity between the fields includes that jump, and may not be reversible.", "In r²SCAN+rVV10, PBEsol and the LDA the cell is polar, so its permittivity may be a frozen ferroelectric's, and far from that at room temperature."]}, "run_times": ["a search with the learned potential PET-MAD, 3 runs (20 atoms): 65 to 105 s each on 16 vCPUs (AMD EPYC, Intel Xeon).", "PBEsol relaxation in VASP, 8 runs (20 atoms): 229 to 1,332 s each on 16 vCPUs (AMD EPYC, Intel Xeon).", "PBEsol forces on displaced atoms in VASP, 14 runs (20 atoms): 642 to 1,220 s each on 16 vCPUs (AMD EPYC, Intel Xeon).", "r²SCAN+rVV10 relaxation in VASP, 4 runs (20 atoms): 624 to 2,132 s each on 16 vCPUs (AMD EPYC, Intel Xeon).", "PBEsol permittivity and Born charges by perturbation theory in VASP, 3 runs (20 atoms): 569 to 947 s each on 16 vCPUs (AMD EPYC).", "r²SCAN+rVV10 forces on displaced atoms in VASP, 16 runs (20 atoms): 606 to 1,258 s each on 16 vCPUs (AMD EPYC, Intel Xeon).", "r²SCAN+rVV10 relaxation under constant forces in VASP, 7 runs (20 atoms): 452 to 1,379 s each on 16 vCPUs (AMD EPYC, Intel Xeon).", "r²SCAN+rVV10 levels on a fine mesh in VASP (20 atoms): 311 s on 16 vCPUs (AMD EPYC).", "PBEsol relaxation under constant forces in VASP, 2 runs (20 atoms): 789 to 951 s each on 16 vCPUs (AMD EPYC).", "PBEsol levels on a fine mesh in VASP, 3 runs (20 atoms): 228 to 279 s each on 16 vCPUs (AMD EPYC, Intel Xeon).", "LDA relaxation in VASP, 3 runs (20 atoms): 380 to 1,963 s each on 16 vCPUs (AMD EPYC).", "LDA forces on displaced atoms in VASP, 6 runs (20 atoms): 507 to 712 s each on 16 vCPUs (AMD EPYC, Intel Xeon).", "LDA permittivity and Born charges by perturbation theory in VASP (20 atoms): 576 s on 16 vCPUs (AMD EPYC).", "LDA relaxation under constant forces in VASP, 2 runs (20 atoms): 315 to 389 s each on 16 vCPUs (AMD EPYC, Intel Xeon).", "LDA levels on a fine mesh in VASP (20 atoms): 173 s on 16 vCPUs (AMD EPYC).", "HSE06 single point in VASP, 2 runs (20 atoms): 544 to 835 s each on 32 vCPUs (AMD EPYC).", "dielectric-dependent hybrid single point in VASP (20 atoms): 473 s on 32 vCPUs (Intel Xeon)."]}